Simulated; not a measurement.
{"formula": "CsBiHgBr6", "space_group": "P312", "property": "refractive index and optical absorption", "method": {"name": "r²SCAN+rVV10 by independent particles, moved to HSE06's gap, without excitons, local fields, phonons or spin–orbit coupling", "program": "dft", "known_error": "In our tests on 54 crystals with direct gaps over 1.2 eV, it missed the refractive index measured below the gap by 3% on average, while Abbe numbers were about a quarter too high, and absorption near the edge was often only half the measured."}, "notes": ["If p, d or f levels of Bi and Hg form a band edge, spin–orbit coupling mixes them, which can brighten a weak or forbidden transition, though not one that parity forbids, and can shrink the spread between polarisations.", "The onsets share the error of HSE06's gap. In our tests on 56 compounds of Tl, Pb or Bi, HSE06 without spin–orbit coupling missed the measured gap by 0.5 eV on average, and was usually too wide.", "The remaining notes are on the crystal's structure and ground state.", "With spin–orbit coupling a gap in r²SCAN+rVV10 is usually too narrow, so it needn't be nearer the real one than the gap without."], "caution": "Some of these results are doubtful; see the notes after them.", "values": {"refractive_index_at_long_wavelengths": 1.95, "electronic_permittivity": 3.79, "refractive_index_at_589_nm": 2.03, "refractive_index_at_589_nm_by_polarisation": {"across c": 2.03, "along c": 2.01}, "birefringence_at_long_wavelengths": 0.019, "birefringence_at_589_nm": 0.027, "abbe_number": 16, "onset_of_direct_absorption_at_1_per_μm_eV": 3.85, "onset_above_band_gap_eV": 0.37, "onset_of_direct_absorption_at_10_per_μm_eV": 4.41, "direct_absorption_at_589_nm_per_μm": 0, "efficiency_of_an_ideal_solar_cell_0.5_μm_thick_by_direct_absorption_percent": 0.2}, "structure": {"cell": {"a": 7.339, "c": 7.806}, "sites": [["Cs", "1a", 0, 0, 0], ["Bi", "1d", "1/3", "2/3", 0.5], ["Hg", "1f", "2/3", "1/3", 0.5], ["Br", "6l", 0.3795, 0.0054, 0.7138]], "relaxed_in": "r²SCAN+rVV10", "starting_structure": "a calculated one from the Alexandria database"}, "ground_state": {"method": "r²SCAN+rVV10", "program": "dft", "energy_above_hull_meV_per_atom": 58, "magnetic_order": "none"}, "notes_on_the_results": {"notes": ["Every transition is moved up by 0.73 eV, which makes the least direct gap 3.64 eV, as in HSE06. The band gap in HSE06 is 3.48 eV, and without phonons nothing is absorbed between the two.", "The transition across r²SCAN+rVV10's least direct gap, at Γ, is weak: its Kane energy 2|p|²/m is 0.02 eV, as a mean over polarisations (0.04 across c and 0.00 along c). That is summed over the 2 transitions within about 0.03 eV of the lowest. The first transition at that point whose mean Kane energy is 1 eV or more lies 0.50 eV higher.", "Some polarisation reaches 1 per μm at 3.84 eV, and at 3.95 eV all of them do, a spread of 0.11 eV. By axis, it is first reached at 3.84 eV across c and 3.95 eV along c. In between, the strongest absorption falls back to 1.5 per μm, at 3.92 eV.", "Up to 11 eV, the mean ε₂, smoothed by 0.1 eV, has 5 peaks, of which the lowest in energy and the most prominent are 8.9 at 5.1 eV, 8.8 at 5.8 eV, 2.6 at 8.0 eV and 3.4 at 8.7 eV.", "Spin–orbit coupling, which is left out, narrows the least direct gap by 0.43 eV, and may move the onsets by as much. A solar cell's efficiency could be far from this one.", "The remaining notes are on the crystal's structure and ground state.", "Spin–orbit coupling narrows the gap in r²SCAN+rVV10 little, if at all. In our tests on such compounds of Pb, Bi or Po, that gap was typically 20 to 30% narrower than HSE06's, which may itself be too wide."]}, "run_times": {"this_property": ["HSE06 single point with band energies (9 atoms, 3×3×3 k-mesh, bands at 7 k-points): 41 s on 16 vCPUs (Intel Xeon).", "r²SCAN+rVV10 single point with independent-particle optics (9 atoms, 4×4×4 k-mesh, 104 bands, k·p interpolation between the k-points): 68 s on 4 vCPUs (Intel Xeon).", "r²SCAN+rVV10 single point with independent-particle optics (9 atoms, 4×4×4 k-mesh, 1 k-point for the optics, 24 empty bands): 36 s on 4 vCPUs (Intel Xeon).", "Together these used 18 vCPU-minutes."]}}